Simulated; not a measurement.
{"formula": "In2Cr2F7", "space_group": "Cmmm", "property": "magnetic ground state among collinear orders", "method": {"name": "r²SCAN+U (U = 1 eV on Cr)", "program": "dft", "known_error": "On oxides and halides with a U in our tests, it told rightly whether a magnet has a net moment or is an antiferromagnet in 158 of 184, missed measured ordered moments by 0.3 μB on average, and gave an order to 10 of 11 that really have none. Its competing phases and elements may have used any of our builds. Put on one zero, their energies agreed within 0.13 meV per atom in nine of ten, but about one magnetic run in fifty ended in another state."}, "notes": ["The moments are spins alone, and a site's is that within a sphere whose radius is about 0.4 of its atom's shortest bond."], "caution": "Some of these results are doubtful; see the notes after them.", "structure": {"cell": {"a": 6.42, "b": 8.757, "c": 5.478}, "sites": [["In", "4g", 0.2752, 0, 0], ["Cr", "4j", 0, 0.2437, 0.5], ["F", "2c", 0.5, 0, 0.5], ["F", "4k", 0, 0, 0.244], ["F", "8m", 0.25, 0.25, 0.2644]], "relaxed_in": "r²SCAN+U (U = 1 eV on Cr)", "starting_structure": "a calculated one from the Alexandria database"}, "values": {"magnetic_order": "antiferromagnetic", "kind_of_order_is_decided_in_this_method": true, "net_moment_μB_per_formula_unit": 0.0, "site_moments_μB": {"Cr": [3.21, -3.21]}, "list_of_orders": [{"order": "the ground state's order (spins opposed in all of the Cr–Cr pairs at 3.22 Å, all at 4.25 Å, all at 4.50 Å, none at 5.43 Å and all at 5.48 Å)", "energy_meV_per_magnetic_atom": -12.2}, {"order": "spins opposed in all of the Cr–Cr pairs at 3.22 Å, all at 4.25 Å, all at 4.50 Å, none at 5.43 Å and none at 5.48 Å", "energy_meV_per_magnetic_atom": -11.1}, {"order": "spins opposed in half of the Cr–Cr pairs at 3.22 Å, none at 4.25 Å, all at 4.50 Å, half at 5.43 Å and none at 5.48 Å", "energy_meV_per_magnetic_atom": -10.3}, {"order": "spins opposed in half of the Cr–Cr pairs at 3.22 Å, none at 4.25 Å, all at 4.50 Å, half at 5.43 Å and all at 5.48 Å", "energy_meV_per_magnetic_atom": -9.8}, {"order": "parallel spins", "energy_meV_per_magnetic_atom": 0}]}, "ground_state": {"method": "r²SCAN+U", "program": "dft", "energy_above_hull_meV_per_atom": 197}, "notes_on_the_results": {"notes": ["By their coarse meshes of k-points, the list's energies can be several meV off.", "Spins are opposed in all of the Cr–Cr pairs at 3.21 Å and in all at 4.27 Å. The pairs that F bridges at over 140° are Cr–F–Cr at 4.49 Å (180°), all opposed.", "This is the lowest state found from 12 collinear starts. The list's distances and energies, per Cr, are from rougher runs with fewer k-points, on the structure relaxed from parallel spins. With the two compared states relaxed and with the full k-points, this state lies 12.3 meV per Cr below parallel spins. The list leaves out further states, from −7.8 up.", "The electrons with a U may settle in several states, and this is the lowest that a search found in this cell.", "The crystal comes out as a metal with its U, which suits insulators: a U favours moments, and an order of charges or orbitals that would open a gap can be missed."]}}